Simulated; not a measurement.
{"formula": "K2PtIn2O6", "space_group": "C2/m", "property": "band gap", "method": {"name": "HSE06, without phonons or spin–orbit coupling, but for the values that name the coupling", "program": "dft", "known_error": "We have no test on such crystals, and in our tests on nine compounds of Pd, Pt or Ir without moments, none an oxide, fluoride or chloride, HSE06 missed the measured gap by 0.3 eV on average, either way."}, "notes": ["If this gap lies between the filled and the empty d levels of Pt, excitations within that shell can absorb light far below it.", "The change that spin–orbit coupling makes to the gap is from HSE06 made self-consistent with it.", "Coordinates of k are in the reciprocal axes of the conventional cell."], "structure": {"cell": {"a": 5.621, "b": 9.612, "c": 6.424, "beta": 106.52}, "sites": [["K", "4g", 0, 0.1664, 0], ["Pt", "2c", 0, 0, 0.5], ["In", "4h", 0, 0.335, 0.5], ["O", "4i", 0.2536, 0, 0.3273], ["O", "8j", 0.2121, 0.1576, 0.6732]], "relaxed_in": "r²SCAN", "starting_structure": "a guess, made by putting other elements into another crystal's structure, and relaxing or resizing it with learned potentials"}, "values": {"band_gap_eV": 3.78, "gap_type": "indirect", "valence_top_at": "zone-boundary point k = (0, 1, 0.5)", "conduction_bottom_at": "Γ", "least_direct_gap_eV": 4.09, "least_direct_gap_at": "Γ", "band_gap_with_spin_orbit_eV": 3.69, "least_direct_gap_with_spin_orbit_eV": 3.95}, "ground_state": {"method": "r²SCAN", "program": "dft", "energy_above_hull_meV_per_atom": 0, "band_gap_eV": 2.66, "band_gap_with_spin_orbit_eV": 2.57, "magnetic_order": "none"}, "run_times": {"this_property": ["HSE06 single point with band energies, 2 runs (11 atoms): 8 s (3×3×3 k-mesh, bands at 1 k-point) and 15 s (63 k-points, bands at 9 k-points) on 16 vCPUs.", "HSE06+SOC single point with band energies (11 atoms, 3×3×3 k-mesh, bands at 1 k-point): 59 s on 16 vCPUs (Intel Xeon).", "Together these used 22 vCPU-minutes."]}}